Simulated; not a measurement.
{"pair": "Cu–Pb", "atomic_numbers": [29, 82], "series": ["Short-range repulsion between Cu and another atom", "Short-range repulsion between Pb and another atom"], "about": "The energy of two neutral atoms as they're pushed together, over that of the separate atoms in the same method. It sets how an ion scatters and slows in plasma etching, sputtering and implantation. Each value is that of the lowest electronic state found with the nuclei at rest. A real collision can be too fast to stay in that state, and can eject electrons, and in a solid the neighbours change the last few eV.", "method": "All-electron calculations in PySCF, spin-unrestricted, with scalar relativity (spin-free X2C), Gaussian nuclei, density fitting and no spin–orbit coupling. The basis is Dyall's uncontracted all-electron triple-zeta one, to which we added even-tempered diffuse functions, and d and f functions in its gaps. It has no counterpoise correction. Of the functionals, r²SCAN is the main one, and only ωB97M-V has a term for dispersion.", "search": "At each distance r²SCAN searched the spins and the numbers of filled σ, π, δ and φ orbitals, in the like double-zeta basis, with real orbitals and the symmetry C2v. It moved one electron at a time, tried the neighbouring distances' configurations and orbitals, and tried opposite spins on the two atoms. The other methods ranked up to twelve of its configurations within 2 eV of its lowest, in that basis. Its own lowest few and each of theirs were then run in the triple-zeta basis, where each method gives its lowest. They all start from r²SCAN's orbitals, so they can miss a state that it puts higher or lacks, as where Hartree–Fock would part the two spins further, or slide into another of the same symmetry. No solution's stability was tested, so one may be a saddle point, and too high. For each free atom, up to eight within 2 eV were run in every method. A d-block atom was also run from every high-spin filling of its s and d orbitals, and of their hybrids. Under about 100 eV, Hartree–Fock then made a like search of its own for the pair, and gives the lower of its two results. MP2 and CCSD(T) weren't run on that search's states.", "correlated_methods": "CCSD(T) is unrestricted MP2 in the triple-zeta basis, plus the difference between CCSD(T) and MP2 in the double-zeta one, without its highest empty orbitals. For the pair it's the lowest over the configurations that are lowest in r²SCAN, ωB97M-V or MP2. A run with an amplitude over 0.6 has broken down, and isn't counted, for the pair or for an atom. CCSD(T) also needs the same Hartree–Fock determinant in both bases. So under 100 eV it isn't given where a jump in the difference between their MP2 correlation energies suggests otherwise, as at about 0.2% of points. MP2 and CCSD(T) correlate the outer 25 of the 111 electrons, and are given only at distances where a gap still lies between those and the rest. In MP2 tests of four heavy pairs that freeze shallow shells, that raised the repulsion by up to 4% at 20 to 110 eV, and by up to 16% at a few eV.", "formulas": "ZBL, Kr–C and Molière aren't calculations of this pair. They're the general screened Coulomb formulas that simulators of sputtering and implantation use, with the last two on Firsov's screening length, as in SDTrimSP's manual (Mutzke et al., report IPP 2019-02).", "numerical_checks": "A sample of 89 pairs was searched again, about twice as widely. Atoms with open d shells are the hardest to search, and there is one such atom in 39 of those pairs, and two in 14. Of the sample's 1845 distances, the second search was over 0.05 eV lower at 5 (at worst by 0.08 eV, for Mg–La at 2.2 Å, or 4% of its energy of 2.11 eV), and the first at 4 (at worst by 0.12 eV, for Br–Zr at 2 Å, or 7.1% of its energy of -1.67 eV). At 24 test geometries of 12 pairs, a much finer grid, exact integrals on the same density, and dropping fewer nearly dependent functions each moved r²SCAN's repulsion by at most 0.004 eV, and at most 0.7%.", "lab_check": "This sort of pair hasn't been checked against measurements, which we have only for pairs of noble gases. Pairs of noble gases missed our check against 26 curves of 14 pairs, which were fitted to the scattering of fast beams between 1954 and 1974, and mostly come from one review (Leonas, Sov. Phys. Usp. 15, 266 (1973)). At the middles of those curves, from 0.4 to 78 eV, r²SCAN's closest approach is off by a mean 5.4% (the mark was 5%, the signed mean is +3.7% and the worst 13%), CCSD(T)'s by 5.4% and the ZBL formula's by 9.7%. In its changes between pairs, of a mean 0.61 Å, r²SCAN is off by 21% (the mark was a third), with the right sign in 219 of the 222 over 0.1 Å.", "doubts": ["All the methods lack spin–orbit coupling, which is strong in Pb. In rough tests of six pairs with W, Pt, Pb or Bi (smeared r²SCAN without spin, in the double-zeta basis), it raised the repulsion by 8 to 48% at 2 to 5 eV, and moved it by up to 5% near 35 eV, and by at most 0.6% over 200 eV. So the last few eV are probably too low, and the free atom's spin needn't be the real one's."], "free_atoms_in_r²SCAN": {"Cu": {"spin": 1, "highest_filled_level_eV": -4.91}, "Pb": {"spin": 2, "highest_filled_level_eV": -4.2}}, "energies_eV": [{"distance_Å": 0.35, "r²SCAN": 8325.5, "LDA": 8307.1, "PBE0": 8320.3, "ωB97M-V": 8324.8, "Hartree–Fock": 8328.1, "ZBL": 9096.2, "Kr–C": 8218.8, "Molière": 9329.5}, {"distance_Å": 0.4, "r²SCAN": 5711.6, "LDA": 5696.5, "PBE0": 5707.7, "ωB97M-V": 5711.5, "Hartree–Fock": 5714.1, "ZBL": 6271.7, "Kr–C": 5616.7, "Molière": 6668.6}, {"distance_Å": 0.45, "r²SCAN": 4043.6, "LDA": 4030.6, "PBE0": 4040.4, "ωB97M-V": 4043.5, "Hartree–Fock": 4046.2, "ZBL": 4446.4, "Kr–C": 3941.9, "Molière": 4868.0}, {"distance_Å": 0.5, "r²SCAN": 2906.9, "LDA": 2895.9, "PBE0": 2904.5, "ωB97M-V": 2907.3, "Hartree–Fock": 2910.4, "ZBL": 3224.3, "Kr–C": 2828.2, "Molière": 3609.1}, {"distance_Å": 0.6, "r²SCAN": 1533.4, "LDA": 1526.1, "PBE0": 1532.0, "ωB97M-V": 1534.1, "Hartree–Fock": 1535.0, "ZBL": 1786.9, "Kr–C": 1534.3, "Molière": 2050.0}, {"distance_Å": 0.7, "r²SCAN": 856.8, "LDA": 851.7, "PBE0": 856.1, "ωB97M-V": 857.6, "Hartree–Fock": 858.3, "ZBL": 1043.9, "Kr–C": 877.8, "Molière": 1200.6}, {"distance_Å": 0.8, "r²SCAN": 508.5, "LDA": 504.5, "PBE0": 508.3, "ωB97M-V": 509.3, "Hartree–Fock": 510.7, "MP2": 509.7, "CCSD(T)": 509.5, "ZBL": 634.2, "Kr–C": 521.8, "Molière": 718.3}, {"distance_Å": 0.9, "r²SCAN": 314.5, "LDA": 311.1, "PBE0": 314.6, "ωB97M-V": 315.3, "Hartree–Fock": 317.6, "MP2": 315.8, "CCSD(T)": 315.7, "ZBL": 397.5, "Kr–C": 318.9, "Molière": 436.7}, {"distance_Å": 1.0, "r²SCAN": 198.3, "LDA": 195.3, "PBE0": 198.7, "ωB97M-V": 199.4, "Hartree–Fock": 202.8, "MP2": 199.2, "CCSD(T)": 199.7, "ZBL": 255.6, "Kr–C": 198.9, "Molière": 268.9}, {"distance_Å": 1.1, "r²SCAN": 124.7, "LDA": 122.5, "PBE0": 125.2, "ωB97M-V": 125.9, "Hartree–Fock": 128.3, "MP2": 124.9, "CCSD(T)": 125.6, "ZBL": 168.2, "Kr–C": 126.0, "Molière": 167.2}, {"distance_Å": 1.2, "r²SCAN": 78.05, "LDA": 76.3, "PBE0": 78.59, "ωB97M-V": 79.15, "Hartree–Fock": 80.92, "MP2": 78.0, "CCSD(T)": 78.57, "ZBL": 112.9, "Kr–C": 80.76, "Molière": 104.8}, {"distance_Å": 1.3, "r²SCAN": 48.91, "LDA": 47.52, "PBE0": 49.49, "ωB97M-V": 49.95, "Hartree–Fock": 51.47, "MP2": 48.81, "CCSD(T)": 49.32, "ZBL": 77.21, "Kr–C": 52.23, "Molière": 66.2}, {"distance_Å": 1.4, "r²SCAN": 30.59, "LDA": 29.43, "PBE0": 31.16, "ωB97M-V": 31.55, "Hartree–Fock": 32.97, "MP2": 30.49, "CCSD(T)": 30.96, "ZBL": 53.69, "Kr–C": 34.03, "Molière": 42.05}, {"distance_Å": 1.5, "r²SCAN": 18.95, "LDA": 17.9, "PBE0": 19.5, "ωB97M-V": 19.82, "Hartree–Fock": 21.2, "MP2": 18.85, "CCSD(T)": 19.29, "ZBL": 37.91, "Kr–C": 22.31, "Molière": 26.85}, {"distance_Å": 1.6, "r²SCAN": 11.47, "LDA": 10.2, "PBE0": 12.0, "ωB97M-V": 12.22, "Hartree–Fock": 13.63, "MP2": 11.41, "CCSD(T)": 11.81, "ZBL": 27.14, "Kr–C": 14.69, "Molière": 17.22}, {"distance_Å": 1.8, "r²SCAN": 3.094, "LDA": 2.031, "PBE0": 3.623, "ωB97M-V": 3.722, "Hartree–Fock": 5.517, "MP2": 3.181, "CCSD(T)": 3.438, "ZBL": 14.42, "Kr–C": 6.455, "Molière": 7.161}, {"distance_Å": 2.0, "r²SCAN": -0.389, "LDA": -1.297, "PBE0": 0.081, "ωB97M-V": 0.122, "Hartree–Fock": 2.045, "MP2": -0.216, "CCSD(T)": -0.051, "ZBL": 7.963, "Kr–C": 2.873, "Molière": 3.016}, {"distance_Å": 2.2, "r²SCAN": -1.738, "LDA": -2.529, "PBE0": -1.336, "ωB97M-V": -1.33, "Hartree–Fock": 0.572, "MP2": -1.489, "CCSD(T)": -1.419, "ZBL": 4.531, "Kr–C": 1.292, "Molière": 1.283}], "closest_approach": {"about": "The turning point of a head-on collision with that energy in the centre-of-mass frame, by interpolating each method's energies.", "values": [{"energy_eV": 1, "distance_Å": {"r²SCAN": 1.897, "LDA": 1.845, "PBE0": 1.928, "ωB97M-V": 1.932, "Hartree–Fock": 2.118, "MP2": 1.905, "CCSD(T)": 1.918, "ZBL": 2.774, "Kr–C": 2.265, "Molière": 2.259}, "formulas'_errors_in_%_of_r²SCAN's_distance": {"ZBL": 46.2, "Kr–C": 19.4, "Molière": 19.1}, "of_the_methods_but_Hartree–Fock": {"spread_in_%_of_r²SCAN's_distance": 4.6, "against_ZBL": "all stop the atoms closer together"}}, {"energy_eV": 3, "distance_Å": {"r²SCAN": 1.804, "LDA": 1.764, "PBE0": 1.825, "ωB97M-V": 1.829, "Hartree–Fock": 1.927, "MP2": 1.807, "CCSD(T)": 1.817, "ZBL": 2.352, "Kr–C": 1.989, "Molière": 2.001}, "formulas'_errors_in_%_of_r²SCAN's_distance": {"ZBL": 30.4, "Kr–C": 10.3, "Molière": 11.0}, "of_the_methods_but_Hartree–Fock": {"spread_in_%_of_r²SCAN's_distance": 3.6, "against_ZBL": "all stop the atoms closer together"}}, {"energy_eV": 10, "distance_Å": {"r²SCAN": 1.625, "LDA": 1.603, "PBE0": 1.635, "ωB97M-V": 1.638, "Hartree–Fock": 1.669, "MP2": 1.624, "CCSD(T)": 1.631, "ZBL": 1.922, "Kr–C": 1.693, "Molière": 1.723}, "formulas'_errors_in_%_of_r²SCAN's_distance": {"ZBL": 18.3, "Kr–C": 4.2, "Molière": 6.1}, "of_the_methods_but_Hartree–Fock": {"spread_in_%_of_r²SCAN's_distance": 2.2, "against_ZBL": "all stop the atoms closer together"}}, {"energy_eV": 30, "distance_Å": {"r²SCAN": 1.404, "LDA": 1.396, "PBE0": 1.408, "ωB97M-V": 1.411, "Hartree–Fock": 1.421, "MP2": 1.403, "CCSD(T)": 1.407, "ZBL": 1.57, "Kr–C": 1.43, "Molière": 1.475}, "formulas'_errors_in_%_of_r²SCAN's_distance": {"ZBL": 11.8, "Kr–C": 1.8, "Molière": 5.1}, "of_the_methods_but_Hartree–Fock": {"spread_in_%_of_r²SCAN's_distance": 1.1, "against_ZBL": "all stop the atoms closer together"}}, {"energy_eV": 100, "distance_Å": {"r²SCAN": 1.147, "LDA": 1.143, "PBE0": 1.148, "ωB97M-V": 1.15, "Hartree–Fock": 1.154, "MP2": 1.147, "CCSD(T)": 1.149, "ZBL": 1.231, "Kr–C": 1.152, "Molière": 1.21}, "formulas'_errors_in_%_of_r²SCAN's_distance": {"ZBL": 7.3, "Kr–C": 0.4, "Molière": 5.5}, "of_the_methods_but_Hartree–Fock": {"spread_in_%_of_r²SCAN's_distance": 0.6, "against_ZBL": "all stop the atoms closer together"}}, {"energy_eV": 300, "distance_Å": {"r²SCAN": 0.91, "LDA": 0.908, "PBE0": 0.91, "ωB97M-V": 0.911, "Hartree–Fock": 0.912, "MP2": 0.911, "CCSD(T)": 0.911, "ZBL": 0.963, "Kr–C": 0.913, "Molière": 0.977}, "formulas'_errors_in_%_of_r²SCAN's_distance": {"ZBL": 5.8, "Kr–C": 0.3, "Molière": 7.4}, "of_the_methods_but_Hartree–Fock": {"spread_in_%_of_r²SCAN's_distance": 0.4, "against_ZBL": "all stop the atoms closer together"}}, {"energy_eV": 1000, "distance_Å": {"r²SCAN": 0.672, "LDA": 0.671, "PBE0": 0.672, "ωB97M-V": 0.672, "Hartree–Fock": 0.673, "ZBL": 0.708, "Kr–C": 0.676, "Molière": 0.735}, "formulas'_errors_in_%_of_r²SCAN's_distance": {"ZBL": 5.4, "Kr–C": 0.5, "Molière": 9.3}, "of_the_methods_but_Hartree–Fock": {"spread_in_%_of_r²SCAN's_distance": 0.2, "against_ZBL": "all stop the atoms closer together"}}, {"energy_eV": 3000, "distance_Å": {"r²SCAN": 0.4952, "LDA": 0.4946, "PBE0": 0.4951, "ωB97M-V": 0.4952, "Hartree–Fock": 0.4954, "ZBL": 0.512, "Kr–C": 0.4909, "Molière": 0.532}, "formulas'_errors_in_%_of_r²SCAN's_distance": {"ZBL": 3.3, "Kr–C": -0.9, "Molière": 7.4}, "of_the_methods_but_Hartree–Fock": {"spread_in_%_of_r²SCAN's_distance": 0.1, "against_ZBL": "all stop the atoms closer together"}}]}, "momentum_transfer_cross_section": {"about": "The classical scattering integral of 1 − cos θ over the impact area, at that energy in the centre-of-mass frame, by our own quadrature. A calculated curve counts only where it's positive, so the pair's attraction is left out. The nuclear stopping is the energy that the moving atom loses to one at rest, integrated over the impact area, and so is that area times half its loss in a head-on collision. It's for the elements' mean masses, and leaves out electronic stopping.", "values": [{"energy_eV": 100, "area_Å²": {"r²SCAN": 4.71, "LDA": 4.68, "PBE0": 4.72, "ωB97M-V": 4.74, "MP2": 4.71, "CCSD(T)": 4.72, "ZBL": 5.5, "Kr–C": 4.75, "Molière": 5.17}, "formulas'_errors_in_%_of_r²SCAN's_area": {"ZBL": 16.7, "Kr–C": 0.8, "Molière": 9.8}, "nuclear_stopping": {"Cu on Pb": {"energy_in_the_laboratory_eV": 131, "eV_Å²": {"r²SCAN": 221.0, "ZBL": 258.0}}, "Pb on Cu": {"energy_in_the_laboratory_eV": 426, "eV_Å²": {"r²SCAN": 721.0, "ZBL": 842.0}}}}, {"energy_eV": 300, "area_Å²": {"r²SCAN": 3.07, "LDA": 3.06, "PBE0": 3.07, "ωB97M-V": 3.08, "MP2": 3.08, "CCSD(T)": 3.08, "ZBL": 3.43, "Kr–C": 3.07, "Molière": 3.46}, "formulas'_errors_in_%_of_r²SCAN's_area": {"ZBL": 11.7, "Kr–C": -0.2, "Molière": 12.8}, "nuclear_stopping": {"Cu on Pb": {"energy_in_the_laboratory_eV": 392, "eV_Å²": {"r²SCAN": 433.0, "ZBL": 483.0}}, "Pb on Cu": {"energy_in_the_laboratory_eV": 1278, "eV_Å²": {"r²SCAN": 1410.0, "ZBL": 1580.0}}}}, {"energy_eV": 1000, "area_Å²": {"r²SCAN": 1.73, "LDA": 1.72, "PBE0": 1.73, "ωB97M-V": 1.73, "ZBL": 1.92, "Kr–C": 1.74, "Molière": 2.04}, "formulas'_errors_in_%_of_r²SCAN's_area": {"ZBL": 11.1, "Kr–C": 1.0, "Molière": 18.4}, "nuclear_stopping": {"Cu on Pb": {"energy_in_the_laboratory_eV": 1307, "eV_Å²": {"r²SCAN": 810.0, "ZBL": 900.0}}, "Pb on Cu": {"energy_in_the_laboratory_eV": 4261, "eV_Å²": {"r²SCAN": 2640.0, "ZBL": 2940.0}}}}, {"energy_eV": 3000, "area_Å²": {"r²SCAN": 0.959, "LDA": 0.957, "PBE0": 0.958, "ωB97M-V": 0.959, "ZBL": 1.04, "Kr–C": 0.954, "Molière": 1.13}, "formulas'_errors_in_%_of_r²SCAN's_area": {"ZBL": 8.5, "Kr–C": -0.5, "Molière": 18.0}, "nuclear_stopping": {"Cu on Pb": {"energy_in_the_laboratory_eV": 3920, "eV_Å²": {"r²SCAN": 1350.0, "ZBL": 1470.0}}, "Pb on Cu": {"energy_in_the_laboratory_eV": 12782, "eV_Å²": {"r²SCAN": 4400.0, "ZBL": 4780.0}}}}]}, "electronic_states": {"about": "In r²SCAN. The screening is the energy as a share of the bare nuclei's repulsion. The spin is the excess of electrons with one spin over those with the other, or 2S. Where S² is well over S(S + 1), the determinant mixes several spin states, and its spin needn't be the true ground state's. Other methods' spins are given where their lowest configuration's differs. A dipole is positive if the second atom's end is. The next configuration's energy is over the lowest's, and is given only where one that was run lies within 1 eV. It has to differ in its numbers of σ, π, δ or φ electrons, or of doubly filled orbitals.", "values": [{"distance_Å": 0.35, "screening": 0.0851, "electrons": "39 σ, 46 π, 20 δ, 6 φ", "spin": 3, "S²": 4.76, "highest_filled_level_eV": -2.15, "dipole_D": -2.43, "next_configuration_eV": 0.34, "starts_tried": 20}, {"distance_Å": 0.4, "screening": 0.0667, "electrons": "40 σ, 46 π, 20 δ, 5 φ", "spin": 3, "S²": 3.78, "highest_filled_level_eV": -3.25, "dipole_D": -1.92, "starts_tried": 15}, {"distance_Å": 0.45, "screening": 0.0531, "electrons": "40 σ, 47 π, 20 δ, 4 φ", "spin": 1, "S²": 0.77, "highest_filled_level_eV": -3.89, "dipole_D": -4.34, "starts_tried": 16}, {"distance_Å": 0.5, "screening": 0.0424, "electrons": "40 σ, 47 π, 20 δ, 4 φ", "spin": 1, "S²": 0.76, "highest_filled_level_eV": -3.77, "dipole_D": -4.61, "starts_tried": 16}, {"distance_Å": 0.6, "screening": 0.0269, "electrons": "40 σ, 47 π, 20 δ, 4 φ", "spin": 1, "S²": 0.76, "highest_filled_level_eV": -4.15, "dipole_D": -3.12, "starts_tried": 5}, {"distance_Å": 0.7, "screening": 0.0175, "electrons": "40 σ, 47 π, 20 δ, 4 φ", "spin": 1, "S²": 0.76, "highest_filled_level_eV": -4.92, "dipole_D": -1.82, "starts_tried": 6}, {"distance_Å": 0.8, "screening": 0.0119, "electrons": "40 σ, 47 π, 20 δ, 4 φ", "spin": 1, "S²": 0.76, "highest_filled_level_eV": -5.76, "dipole_D": -0.36, "starts_tried": 6}, {"distance_Å": 0.9, "screening": 0.00826, "electrons": "40 σ, 47 π, 20 δ, 4 φ", "spin": 1, "S²": 0.76, "highest_filled_level_eV": -6.02, "dipole_D": 0.68, "next_configuration_eV": 0.7, "starts_tried": 6}, {"distance_Å": 1.0, "screening": 0.00579, "electrons": "40 σ, 47 π, 20 δ, 4 φ", "spin": 1, "S²": 0.76, "highest_filled_level_eV": -5.28, "dipole_D": 0.06, "next_configuration_eV": 0.96, "starts_tried": 12}, {"distance_Å": 1.1, "screening": 0.00401, "electrons": "41 σ, 46 π, 20 δ, 4 φ", "spin": 3, "S²": 3.76, "highest_filled_level_eV": -4.8, "dipole_D": 0.24, "next_configuration_eV": 0.38, "starts_tried": 14}, {"distance_Å": 1.2, "screening": 0.00274, "electrons": "41 σ, 46 π, 20 δ, 4 φ", "spin": 3, "S²": 3.76, "highest_filled_level_eV": -5.11, "dipole_D": 0.45, "starts_tried": 11}, {"distance_Å": 1.3, "screening": 0.00186, "electrons": "41 σ, 46 π, 20 δ, 4 φ", "spin": 3, "S²": 3.76, "highest_filled_level_eV": -5.35, "dipole_D": 0.5, "starts_tried": 11}, {"distance_Å": 1.4, "screening": 0.00125, "electrons": "41 σ, 46 π, 20 δ, 4 φ", "spin": 3, "S²": 3.76, "highest_filled_level_eV": -5.11, "dipole_D": 0.35, "next_configuration_eV": 0.85, "starts_tried": 12}, {"distance_Å": 1.5, "screening": 0.00083, "electrons": "41 σ, 46 π, 20 δ, 4 φ", "spin": 3, "S²": 3.76, "highest_filled_level_eV": -4.89, "dipole_D": 0.1, "spin_in_other_methods": {"LDA": 1}, "next_configuration_eV": 0.36, "starts_tried": 13}, {"distance_Å": 1.6, "screening": 0.000536, "electrons": "42 σ, 45 π, 20 δ, 4 φ", "spin": 1, "S²": 0.75, "highest_filled_level_eV": -4.58, "dipole_D": 0.2, "spin_in_other_methods": {"PBE0": 3, "Hartree–Fock": 3, "MP2": 3}, "next_configuration_eV": 0.01, "starts_tried": 15}, {"distance_Å": 1.8, "screening": 0.000163, "electrons": "42 σ, 45 π, 20 δ, 4 φ", "spin": 1, "S²": 0.75, "highest_filled_level_eV": -4.32, "dipole_D": -0.09, "spin_in_other_methods": {"Hartree–Fock": 3}, "next_configuration_eV": 0.51, "starts_tried": 14}, {"distance_Å": 2.0, "screening": -2.27e-05, "electrons": "42 σ, 45 π, 20 δ, 4 φ", "spin": 1, "S²": 0.75, "highest_filled_level_eV": -4.17, "dipole_D": -0.21, "spin_in_other_methods": {"Hartree–Fock": 3}, "next_configuration_eV": 0.8, "starts_tried": 14}, {"distance_Å": 2.2, "screening": -0.000112, "electrons": "42 σ, 45 π, 20 δ, 4 φ", "spin": 1, "S²": 0.76, "highest_filled_level_eV": -4.08, "dipole_D": -0.15, "spin_in_other_methods": {"Hartree–Fock": 3}, "next_configuration_eV": 0.95, "starts_tried": 14}]}, "convergence_with_the_basis": [{"distance_Å": 0.5, "r²SCAN_eV": {"double_zeta": 2956.4, "triple_zeta": 2906.9, "quadruple_zeta": 2902.4}, "triple_over_quadruple_in_%": 0.2}, {"distance_Å": 0.9, "r²SCAN_eV": {"double_zeta": 320.4, "triple_zeta": 314.5, "quadruple_zeta": 313.4}, "triple_over_quadruple_in_%": 0.3}, {"distance_Å": 1.4, "r²SCAN_eV": {"double_zeta": 31.1, "triple_zeta": 30.59, "quadruple_zeta": 30.51}, "triple_over_quadruple_in_%": 0.3}, {"distance_Å": 1.8, "r²SCAN_eV": {"double_zeta": 3.231, "triple_zeta": 3.094, "quadruple_zeta": 3.06}, "triple_over_quadruple_in_%": 1.1}], "against_VASP": {"about": "How close VASP's PAW files can come. These are other runs than those above: r²SCAN without spin and with Fermi smearing of 0.3 eV, for the pair and its atoms, so that both codes treat spin and occupations alike. The values are free energies. VASP had its PBE-made files, a cubic box of 11 Å and the stated cutoff. Its error is against PySCF with all electrons, and includes those of its frozen cores, its overlapping spheres, its cutoff and its box, and that of PySCF's basis. The box's reached 3.5% in tests with Cs, at 3 eV. VASP's error is given as a percentage only where the all-electron repulsion is over 3 eV. A null is a run that didn't converge or finish, as VASP's may not where its spheres overlap far.", "values": [{"distance_Å": 1.0, "all_electrons_eV": 198.1, "VASP_eV": {"Cu and Pb at 400 eV": 19.9, "Cu_pv and Pb_d at 400 eV": 90.77, "Cu_sv_GW and Pb_sv_GW at 900 eV": 231.0}, "error_in_%": {"Cu and Pb at 400 eV": -90.0, "Cu_pv and Pb_d at 400 eV": -54.2, "Cu_sv_GW and Pb_sv_GW at 900 eV": 16.6}}, {"distance_Å": 1.1, "all_electrons_eV": 124.8, "VASP_eV": {"Cu and Pb at 400 eV": 7.569, "Cu_pv and Pb_d at 400 eV": 57.27, "Cu_sv_GW and Pb_sv_GW at 900 eV": 136.7}, "error_in_%": {"Cu and Pb at 400 eV": -93.9, "Cu_pv and Pb_d at 400 eV": -54.1, "Cu_sv_GW and Pb_sv_GW at 900 eV": 9.5}}, {"distance_Å": 1.2, "all_electrons_eV": 78.5, "VASP_eV": {"Cu and Pb at 400 eV": 2.707, "Cu_pv and Pb_d at 400 eV": 41.02, "Cu_sv_GW and Pb_sv_GW at 900 eV": 82.31}, "error_in_%": {"Cu and Pb at 400 eV": -96.6, "Cu_pv and Pb_d at 400 eV": -47.7, "Cu_sv_GW and Pb_sv_GW at 900 eV": 4.9}}, {"distance_Å": 1.3, "all_electrons_eV": 49.43, "VASP_eV": {"Cu and Pb at 400 eV": 1.797, "Cu_pv and Pb_d at 400 eV": 31.48, "Cu_sv_GW and Pb_sv_GW at 900 eV": 50.53}, "error_in_%": {"Cu and Pb at 400 eV": -96.4, "Cu_pv and Pb_d at 400 eV": -36.3, "Cu_sv_GW and Pb_sv_GW at 900 eV": 2.2}}, {"distance_Å": 1.4, "all_electrons_eV": 30.97, "VASP_eV": {"Cu and Pb at 400 eV": 2.386, "Cu_pv and Pb_d at 400 eV": 23.88, "Cu_sv_GW and Pb_sv_GW at 900 eV": 31.28}, "error_in_%": {"Cu and Pb at 400 eV": -92.3, "Cu_pv and Pb_d at 400 eV": -22.9, "Cu_sv_GW and Pb_sv_GW at 900 eV": 1.0}}, {"distance_Å": 1.5, "all_electrons_eV": 19.04, "VASP_eV": {"Cu and Pb at 400 eV": 2.984, "Cu_pv and Pb_d at 400 eV": 17.03, "Cu_sv_GW and Pb_sv_GW at 900 eV": 19.19}, "error_in_%": {"Cu and Pb at 400 eV": -84.3, "Cu_pv and Pb_d at 400 eV": -10.5, "Cu_sv_GW and Pb_sv_GW at 900 eV": 0.8}}, {"distance_Å": 1.6, "all_electrons_eV": 11.27, "VASP_eV": {"Cu and Pb at 400 eV": 2.929, "Cu_pv and Pb_d at 400 eV": 11.06, "Cu_sv_GW and Pb_sv_GW at 900 eV": 11.37}, "error_in_%": {"Cu and Pb at 400 eV": -74.0, "Cu_pv and Pb_d at 400 eV": -1.8, "Cu_sv_GW and Pb_sv_GW at 900 eV": 0.9}}, {"distance_Å": 1.8, "all_electrons_eV": 2.915, "VASP_eV": {"Cu and Pb at 400 eV": 1.185, "Cu_pv and Pb_d at 400 eV": 3.066, "Cu_sv_GW and Pb_sv_GW at 900 eV": 2.943}}, {"distance_Å": 2.0, "all_electrons_eV": -0.556, "VASP_eV": {"Cu and Pb at 400 eV": -0.838, "Cu_pv and Pb_d at 400 eV": -0.512, "Cu_sv_GW and Pb_sv_GW at 900 eV": -0.557}}, {"distance_Å": 2.2, "all_electrons_eV": -1.89, "VASP_eV": {"Cu and Pb at 400 eV": -1.955, "Cu_pv and Pb_d at 400 eV": -1.877, "Cu_sv_GW and Pb_sv_GW at 900 eV": -1.896}}, {"distance_Å": 2.4, "all_electrons_eV": -2.274, "VASP_eV": {"Cu and Pb at 400 eV": -2.289, "Cu_pv and Pb_d at 400 eV": -2.269, "Cu_sv_GW and Pb_sv_GW at 900 eV": -2.279}}]}, "run_times": ["a free atom's levels in PySCF, in r²SCAN and then Hartree–Fock, to choose its frozen core, 2 runs (1 atoms): 3 to 9 s each on 16 vCPUs (AMD EPYC).", "all-electron runs of a free atom in PySCF: a search of its configurations in r²SCAN, and then LDA, PBE0, ωB97M-V, Hartree–Fock, MP2 and CCSD(T), 2 runs (1 atoms): 24 to 84 s each on 16 vCPUs (AMD EPYC).", "all-electron runs of the pair at each distance in PySCF: a search of its configurations in r²SCAN, and then LDA, PBE0, ωB97M-V, Hartree–Fock, MP2 and CCSD(T) (2 atoms): 3,758 s on 32 vCPUs (Intel Xeon).", "a search of the pair's configurations, in all-electron Hartree–Fock in PySCF (2 atoms): 2,572 s on 32 vCPUs (AMD EPYC).", "all-electron runs of a free atom in PySCF, from each high-spin filling of its s and d orbitals: r²SCAN, LDA, PBE0, ωB97M-V, Hartree–Fock, MP2 and CCSD(T) (1 atoms): 27 s on 16 vCPUs (AMD EPYC).", "all-electron r²SCAN single points without spin in PySCF, of the pair and its atoms (2 atoms): 259 s on 16 vCPUs (AMD EPYC)."]}